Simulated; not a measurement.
{"formula": "Ag2Cr2AsS6", "space_group": "C2/m", "property": "band gap", "method": {"name": "HSE06, without phonons or spin–orbit coupling", "program": "dft", "known_error": "In our tests on 44 magnetic insulators of 3d metals, HSE06 missed the measured gap, mostly an edge of absorption, by 0.7 eV on average, and was usually too wide."}, "notes": ["Whether the gap is direct is judged in the zone of the magnetic cell, which is twice as large as the crystal's primitive cell and folds its bands.", "HSE06 can open a false gap in a magnetic chalcogenide, pnictide or intermetallic compound of V, Cr, Fe, Co or Ni that is really a metal, or make a real gap far too wide: in one of our tests three times the measured one.", "The remaining notes are on the crystal's structure and ground state.", "r²SCAN can choose the wrong magnetic order, or give one to a crystal that really has none."], "structure": {"cell": {"a": 6.128, "b": 10.544, "c": 6.986, "beta": 92.98}, "sites": [["Ag", "4g", 0, 0.1484, 0], ["Cr", "4h", 0, 0.3384, 0.5], ["As", "2c", 0, 0, 0.5], ["S", "4i", 0.3484, 0, 0.6888], ["S", "8j", 0.1605, 0.1715, 0.3155]], "relaxed_in": "r²SCAN", "starting_structure": "a calculated one from the Alexandria database"}, "values": {"band_gap_eV": 0.92, "gap_type": "indirect", "least_direct_gap_eV": 1.2}, "ground_state": {"method": "r²SCAN", "program": "dft", "energy_above_hull_meV_per_atom": 38, "band_gap_eV": 0.69, "magnetic_order": "antiferromagnetic"}, "run_times": {"this_property": ["HSE06 single point with band energies (22 atoms, 24 k-points, bands at 5 k-points, spin-polarised): 1.7 min on 16 vCPUs (AMD EPYC).", "PBEsol+U single point (22 atoms, 9 k-points, spin-polarised): 10 s on 4 vCPUs (AMD EPYC).", "HSE06 single point (22 atoms, 24 k-points, spin-polarised): 8.4 min on 16 vCPUs (AMD EPYC).", "Together these used 2.7 vCPU-hours."]}}